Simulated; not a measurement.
{"formula": "Zr3RhIr2Zn3", "space_group": "P-62m", "property": "optical response and colour of a metal", "method": {"name": "r²SCAN", "program": "dft", "known_error": "In our tests on 21 metals, its reflectance near 633 nm missed the measured one by 4 percentage points in the median, but by 19 to 28 in copper, TiN and AuAl₂, and in an earlier test by 38 in VN."}, "notes": ["The spectrum is that of independent particles, without local fields or spin–orbit coupling. The free electrons' damping isn't calculated, but taken as 0.1 eV. The transitions between bands are smeared by 0.1 eV, and their lifetimes, which would smooth peaks and dips, are left out.", "A reflectance is a flat surface's at normal incidence, and the colour is that of its mirror reflection in daylight. They and ε are means over polarisations. The film is free-standing and has that mean ε, and the sunlight is AM1.5G. The sphere is far smaller than the wavelength, and a value for a range is a mean over photon energy. The dip is the lowest clear local minimum from 390 to 750 nm, and its place is only rough.", "The lowest plasmon is taken as the first energy at which ε₁ rises through zero with an ε₂ under 2, or under 5 if that zero is sharp. The strongest peak of energy loss can lie far higher. Over 8 eV ε₁ often grazes zero, so the plasmon can be many eV wide, and another zero could have counted. Its energy hasn't been tested against measurement."], "structure": {"cell": {"a": 7.351, "c": 3.218}, "sites": [["Zr", "3f", 0.389, 0, 0], ["Rh", "1a", 0, 0, 0], ["Ir", "2d", "1/3", "2/3", 0.5], ["Zn", "3g", 0.7246, 0, 0.5]], "relaxed_in": "r²SCAN", "starting_structure": "a calculated one from the Open Quantum Materials Database"}, "values": {"unscreened_plasma_energy_of_free_electrons_eV": 3.42, "least_unscreened_plasma_energy_over_polarisations_eV": 3.27, "polarisation_of_plasmon_and_onset": "none, as they are those of the mean ε", "lowest_plasmon_eV": 15.39, "interband_onset_eV": null, "reflectance_percent": {"450 nm": 54, "550 nm": 47, "633 nm": 46, "650 nm": 46}, "permittivity_at_633_nm": {"ε1": 4.9, "ε2": 16}, "dip_in_reflectance": {"wavelength_nm": 630, "reflectance_percent": 46}, "interband_ε2": {"0.5 eV": 99, "0.75 eV": 40, "1 eV": 38, "1.25 eV": 25, "1.5 eV": 20, "2 eV": 16, "3 eV": 18, "5 eV": 12}, "colour_CIELAB": {"L*": 75, "a*": 0, "b*": -6, "C*": 6}, "sunlight_absorbed_by_an_opaque_piece_percent": 43, "daylight_through_a_10_nm_film_percent": 24, "width_of_hyperbolic_range_eV": 0.0, "absorption_of_a_small_sphere_in_water_um2_per_um3": {"400 to 700 nm": 12, "700 to 1350 nm": 6.0}, "mean_interband_ε2_from_800_to_2500_nm": 39}, "ground_state": {"method": "r²SCAN", "program": "dft", "energy_above_hull_meV_per_atom": 63, "magnetic_order": "none"}, "notes_on_the_results": {"notes": ["The free electrons' plasma energy is 3.42 eV (3.5 across c and 3.3 along c). The mean ε₁ first rises through zero at 1.63 eV, but with an ε₂ of 20 that is too damped to count as a plasmon. The lowest zero that is sharp, or has little loss, is the plasmon at 15.39 eV.", "Up to 8 eV, the mean ε₂ of the transitions between bands has a local peak of 22 at 2.7 eV. It is already over 1 at 0.3 eV, the lowest energy that is looked at, so no onset is given. A clear window, in which it stays under 1 just above the plasmon, is looked for only where the plasmon lies under 5 eV.", "The absorption of a small sphere of it in water has no strong, clear peak between 0.5 and 5 eV, but rises to 42 μm² per μm³ by 5 eV. The sphere's plasmon needs ε₁ near −3.5 and a small ε₂.", "From 2.79 eV to 3.38 eV, ε₁ is negative for one polarisation and positive for another, and that is the widest of several such stretches. But to count as hyperbolic it has to be larger in size than ε₂ in both, and no such range is 0.05 eV wide. Within that stretch it comes nearest at 3.16 eV, where ε is −3.2 + 16i across c and 3.3 + 16i along c."]}, "run_times": {"this_property": ["r²SCAN single point with independent-particle optics (9 atoms, 504 k-points, 139 bands, k·p interpolation between the k-points): 1.8 min on 4 vCPUs (AMD EPYC)."]}}